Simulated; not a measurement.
{"formula": "Y6OsI10", "space_group": "P-1", "property": "surface energy and band edges", "of": {"face": "(1 1 -3)", "termination": "4 I (out of Y4OsI10), with Y at 0.34 Å, Y4OsI6 (out of Y4OsI10) at 3.09 Å and Y at 3.40 Å beneath it as cut"}, "method": {"name": "r²SCAN+rVV10 on a slab, with HSE06 for the band edges that are marked so", "program": "dft", "known_error": "In our tests on ten faces, ionisation energies were on average 0.4 eV off in HSE06 and 0.8 in r²SCAN, and up to 1.1 and 1.7 too low (MgO), and seven faces' affinities 0.3 and 0.4 eV off on average, and up to 0.9 and 1.2; the surface energy is untested."}, "notes": ["The cut isn't flat, but goes round some atoms.", "The cut breaks 6.8 Y–I (3.17 to 3.37 Å) bonds per nm², for the two new faces together.", "The slab is bare and stoichiometric. A learned potential (PET-OMat) chose its cut and starting positions, from which r²SCAN+rVV10 relaxed it, with its middle held. A reconstruction may have been missed.", "The values leave out spin–orbit coupling."], "caution": "The crystal's structure or ground state is in some doubt; see the notes after the results.", "structure": {"cell": {"a": 7.632, "b": 9.481, "c": 9.676, "alpha": 107.84, "beta": 97.28, "gamma": 105.02}, "sites": [["Y", "2i", 0.0283, 0.7259, 0.9195], ["Y", "2i", 0.1154, 0.0409, 0.7504], ["Y", "2i", 0.3637, 0.1328, 0.1723], ["Os", "1a", 0, 0, 0], ["I", "2i", 0.0882, 0.3719, 0.8185], ["I", "2i", 0.2034, 0.7301, 0.6438], ["I", "2i", 0.2723, 0.0919, 0.4676], ["I", "2i", 0.3593, 0.4622, 0.2773], ["I", "2i", 0.4479, 0.8105, 0.0917]], "relaxed_in": "r²SCAN+rVV10", "starting_structure": "a calculated one from the Materials Project", "slab": {"atoms": 102, "thickness_A": 18.4, "surface_cell": {"a": 13.63, "b": 15.74, "gamma": 107.4}}}, "values": {"surface_energy_J_per_m2": 0.36, "ionisation_energy_eV": 4.28, "electron_affinity_eV": 4.0, "ionisation_energy_hse06_eV": 4.52, "electron_affinity_hse06_eV": 3.83, "gap_at_face_eV": 0.28, "tensile_surface_stress_averaged_over_directions_N_per_m": 0.0, "outer_atoms_move_out_from_slab_middle_A": {"I": {"least": -0.26, "greatest": 0.06}}}, "ground_state": {"method": "r²SCAN+rVV10", "program": "dft", "energy_above_hull_meV_per_atom": 0, "magnetic_order": "none"}, "notes_on_the_results": {"notes": ["The band edges in HSE06 rest on its gap for the crystal, of 0.69 eV. In our tests on eight semiconductors of Ru or Ir, HSE06's gaps were 0.3 eV wider than measured on average, and r²SCAN's were the nearer in six.", "The remaining notes are on the crystal's structure and ground state.", "In r²SCAN+rVV10, a gap as narrow as this crystal's is often half the real one, or less."]}, "run_times": {"this_property": ["The learned potential PET-OMat, first guess at the structure, which DFT may not use (17 atoms): 9 s on 4 vCPUs (Intel Xeon).", "The learned potential PET-OMat, screening and relaxations of candidate slabs, 3 runs (at most 128 atoms): from 31 s (1 face) to 6.0 min (20 faces) on 16 vCPUs (AMD EPYC), summing to 7.3 min.", "r²SCAN+rVV10 relaxation in a fixed cell, 6 runs (cell with vacuum): from 39 s (34 atoms, 9 k-points, 6 steps) to 7.9 min (102 atoms, 4 k-points, 8 steps) on 16 vCPUs, summing to 14 min.", "r²SCAN+rVV10 single point, 12 runs: from 11 s (17 atoms, 48 k-points) to 2.1 min (51 atoms, 12 k-points, cell with vacuum) on 16 vCPUs, summing to 9.6 min.", "r²SCAN+rVV10 single point with band energies, 4 runs: from 14 s (17 atoms, 36 k-points, bands at 1 k-point) to 5.0 min (102 atoms, 6 k-points, bands at 14 k-points, cell with vacuum) on 16 vCPUs, summing to 8.6 min.", "HSE06 single point with band energies (17 atoms, 18 k-points, bands at 6 k-points): 93 s on 32 vCPUs (Intel Xeon).", "HSE06 single point (17 atoms, 18 k-points): 2.3 min on 32 vCPUs (AMD EPYC).", "HSE06 single point with band energies (17 atoms, 18 k-points, bands at 14 k-points): 63 s on 32 vCPUs (AMD EPYC).", "HSE06 single point, 3 runs (cell with vacuum): from 2.1 min (34 atoms, 6 k-points) to 8.9 min (68 atoms, 4 k-points) on 16 vCPUs (AMD EPYC), summing to 13 min.", "Together these used 17 vCPU-hours.", "These runs were for 3 cuts of its faces together."]}}